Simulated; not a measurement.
{"formula": "Rb2ZnP2Se6", "space_group": "P-1", "property": "orbital make-up of the electronic states", "method": {"name": "r²SCAN+rVV10, with Löwdin's projections of the states", "program": "our DFT code", "known_error": "In our tests on 61 crystals, our DFT code and VASP agreed within 0.05 eV on a centre and 1 point on a share nine times in ten, but another choice of orbitals often changes a share by 10 to 60% of itself, and typically moves a centre by 0.1 eV, or by 0.3 for an early metal's d and 0.7 for a metal's p."}, "notes": ["Our DFT code projects the states on free atoms' orbitals, made orthogonal by Löwdin's method, and our own script averages over energy, so counts and shares are approximate.", "A shell's centre is the mean energy of the middle 80% of its filled states, over all its element's atoms, and its marks are the means around their 10% and 90% points. Its count includes its share of the bonds, so a formally empty shell has one too.", "In our tests against measurement (in arXiv:1505.05245 and arXiv:2007.11150), r²SCAN put the d states of Zn and Cd 1.6 to 3.2 eV too high.", "Energies are from the valence-band top, and states are counted down to −17 eV. A shell may have gaps between its marks, so its centre is a mean and needn't be a level. Weight in a distant band can pull a mark far out, and the centre too.", "The shares of the highest filled and the lowest empty state are means over any states that are degenerate with them. Those within 0.3 eV can differ, since a flatter band nearby can outweigh that state.", "The rest of the states lies in shells that aren't named, such as most elements' outer s, or in no orbital, as between the atoms. Most metals' empty p shells aren't projected on, so their neighbours' counts and shares take in part of that weight.", "These states are calculated without spin–orbit coupling, which would split Rb 4p and Se 4p.", "The remaining notes are on the crystal's structure and ground state.", "The gap in r²SCAN+rVV10 is typically 20 to 30% too narrow, by our tests."], "structure": {"cell": {"a": 7.59, "b": 7.443, "c": 12.711, "alpha": 105.68, "beta": 96.37, "gamma": 111.12}, "sites": [["Rb", "2i", 0.0888, 0.2364, 0.4076], ["Rb", "2i", 0.2035, 0.401, 0.1043], ["Zn", "2i", 0.4478, 0.0215, 0.7501], ["P", "2i", 0.3449, 0.8793, 0.9704], ["P", "2i", 0.4138, 0.829, 0.4592], ["Se", "2i", 0.1247, 0.7453, 0.3662], ["Se", "2i", 0.2074, 0.0103, 0.8663], ["Se", "2i", 0.2389, 0.8974, 0.1267], ["Se", "2i", 0.3244, 0.5832, 0.8806], ["Se", "2i", 0.4194, 0.7101, 0.6007], ["Se", "2i", 0.4062, 0.2553, 0.6539]], "relaxed_in": "r²SCAN+rVV10", "starting_structure": "a calculated one from the Materials Cloud three-dimensional crystals database, as copied in the data set Massive Atomic Diversity"}, "values": {"filled_shells": {"Rb 4p": {"electrons_per_atom": 6.0, "centre_eV": -10.43, "lower_mark_eV": -10.6, "upper_mark_eV": -10.3}, "Zn 3d": {"electrons_per_atom": 10.0, "centre_eV": -6.48, "lower_mark_eV": -6.6, "upper_mark_eV": -6.1}, "P 3p": {"electrons_per_atom": 3.0, "centre_eV": null, "lower_mark_eV": null, "upper_mark_eV": -2.6}, "Se 4p": {"electrons_per_atom": 4.7, "centre_eV": -2.02, "lower_mark_eV": -5.5, "upper_mark_eV": -0.4}}, "shares_within_0.3_eV_of_the_valence_band_top_percent": {"Se 4p": 96, "P 3p": 1, "the rest": 3}, "shares_within_0.3_eV_of_the_conduction_band_bottom_percent": {"Se 4p": 52, "P 3p": 10, "the rest": 38}, "shares_of_the_highest_filled_state_percent": {"Se 4p": 97, "P 3p": 1, "the rest": 2}, "shares_of_the_lowest_empty_state_percent": {"Se 4p": 55, "P 3p": 8, "the rest": 37}}, "ground_state": {"method": "r²SCAN+rVV10", "program": "our DFT code", "energy_above_hull_meV_per_atom": 0, "magnetic_order": "none"}, "notes_on_the_results": {"notes": ["Part of P 3p lies far down, among the s bands, which pull its lower mark down to −12.9 eV, and can pull its centre too, which comes out at −6.26 eV, so neither is given as a value.", "The highest energy at which Rb 4p holds most of the states is −10.23 eV, and the next band begins 0.10 eV above that."]}, "run_times": {"this_property": ["Our DFT code, r²SCAN+rVV10 single point with density of states (22 atoms, 48 k-points, 360-point k-mesh for the density of states): 2.4 min on 16 vCPUs (AMD EPYC)."]}}